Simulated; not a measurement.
{"formula": "BaSnH2Cl8", "space_group": "P-1", "property": "effective masses", "method": {"name": "r²SCAN+rVV10 without spin–orbit coupling or phonons, as the bare bands' conductivity masses, averaged over each edge's carriers at 300 K", "program": "The DFT code and BoltzTraP2 26.3.1", "known_error": "We have no test on bands as narrow as its holes', whose masses depend strongly on the functional, and whose real carriers often hop as small polarons, while in our tests the electrons' masses of 12 semiconductors were 8% off HSE06's."}, "notes": ["A carrier's mass is the harmonic mean over directions.", "The distance to the next band is the least at one k-point, among the states within 0.1 eV of the edge.", "Coordinates of k are in the reciprocal axes of the conventional cell.", "The remaining notes are on the crystal's structure and ground state.", "The gap of a halide in r²SCAN+rVV10 is typically 25 to 35% too narrow, by our tests."], "structure": {"cell": {"a": 6.083, "b": 6.598, "c": 8.601, "alpha": 82.53, "beta": 66.31, "gamma": 77.48}, "sites": [["Ba", "1a", 0, 0, 0], ["Sn", "1b", 0, 0, 0.5], ["H", "2i", 0.2817, 0.588, 0.7296], ["Cl", "2i", 0.2268, 0.1398, 0.6267], ["Cl", "2i", 0.224, 0.6531, 0.5142], ["Cl", "2i", 0.304, 0.0602, 0.2063], ["Cl", "2i", 0.3036, 0.5434, 0.8797]], "relaxed_in": "r²SCAN+rVV10", "starting_structure": "a calculated one from the Alexandria database"}, "values": {"electron_mass_mₑ": 0.99, "electron_masses_by_direction_mₑ": {"at 15° from [10−1]": 0.64, "at 25° from the normal to the ac plane": 1.0, "at 17° from [111]": 2.0}, "electron_density_of_states_mass_mₑ": 1.0, "effective_density_of_conduction_states_at_300_K_per_cm3": 2.5e+19, "conduction_bottom_at": "Γ", "distance_to_the_next_conduction_band_eV": 2.84, "hole_mass_mₑ": 3.3, "hole_masses_by_direction_mₑ": {"at 10° from [1−10]": 1.7, "at 14° from [110]": 3.8, "at 4° from the normal to the ab plane": 21}, "hole_density_of_states_mass_mₑ": 3.6, "effective_density_of_valence_states_at_300_K_per_cm3": 1.7e+20, "valence_top_at": "zone-boundary point k = (0.5, 0, 0.5)", "distance_to_the_next_valence_band_eV": 0.21}, "ground_state": {"method": "r²SCAN+rVV10", "program": "dft", "energy_above_hull_meV_per_atom": 53, "magnetic_order": "none"}, "run_times": {"this_property": ["r²SCAN+rVV10 single point with band energies, 5 runs (12 atoms, 40 k-points): from 10 s (bands at 271 k-points) to 26 s (bands at 302 k-points) on 16 vCPUs, summing to 80 s.", "BoltzTraP2, band interpolation and Boltzmann transport (12 atoms, 5 bands, 632 irreducible k-points): 8 s on 4 vCPUs (AMD EPYC).", "Together these used 22 vCPU-minutes."]}}